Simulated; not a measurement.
{"formula": "Er2Fe2Si2C", "space_group": "C2/m", "property": "orbital make-up of the electronic states", "method": {"name": "r²SCAN, with Löwdin's projections of the states", "program": "our DFT code", "known_error": "In our tests on 61 crystals, our DFT code and VASP agreed within 0.05 eV on a centre and 1 point on a share nine times in ten, but another choice of orbitals often changes a share by 10 to 60% of itself, and typically moves a centre by 0.1 eV, or by 0.3 for an early metal's d and 0.7 for a metal's p."}, "notes": ["Our DFT code projects the states on free atoms' orbitals, made orthogonal by Löwdin's method, and our own script averages over energy, so counts and shares are approximate.", "A shell's centre is the mean energy of the middle 80% of its filled states, over all its element's atoms, and its marks are the means around their 10% and 90% points. Its count includes its share of the bonds, so a formally empty shell has one too.", "Energies are from the Fermi level, and states are counted down to −12 eV, or −17 for Er 5d, Si 3p and C 2p. A shell may have gaps between its marks, so its centre is a mean and needn't be a level. Weight in a distant band can pull a mark far out, and the centre too.", "Densities of states are of both spins, and are converged to about 5%, except beside narrow peaks and in dips. Those at the Fermi level are averaged over about 0.1 eV, so beside a steep edge they take in its tail.", "The rest of the states lies in shells that aren't named, such as most elements' outer s, or in no orbital, as between the atoms. Most metals' empty p shells aren't projected on, so their neighbours' counts and shares take in part of that weight.", "The d shell of Er is wide enough to take in part of the neighbours' states, so its weight in the filled states and at the Fermi level can be too high.", "The remaining notes are on the crystal's structure and ground state.", "Er is calculated as trivalent, with its 4f electrons held in the core, so their moment and levels are left out. Its PAW file is pslibrary's, regenerated with an added f projector that was set by agreement with VASP.", "r²SCAN can give a metal moments that are too large, or that the real one lacks, and can choose the wrong order."], "caution": "The crystal's structure or ground state is in some doubt; see the notes after the results.", "structure": {"cell": {"a": 10.488, "b": 3.898, "c": 6.713, "beta": 129.24}, "sites": [["Er", "4i", 0.4414, 0, 0.1746], ["Fe", "4i", 0.202, 0, 0.3046], ["Si", "4i", 0.1572, 0, 0.6046], ["C", "2a", 0, 0, 0]], "relaxed_in": "r²SCAN", "starting_structure": "a calculated one from the Materials Project"}, "values": {"filled_shells": {"Er 5d": {"electrons_per_atom": 2.2, "centre_eV": null, "lower_mark_eV": null, "upper_mark_eV": -0.5}, "Fe 3d": {"electrons_per_atom": 6.9, "centre_eV": -2.37, "lower_mark_eV": -4.5, "upper_mark_eV": -0.7}, "Si 3p": {"electrons_per_atom": 3.0, "centre_eV": -3.26, "lower_mark_eV": -5.8, "upper_mark_eV": -1.3}, "C 2p": {"electrons_per_atom": 3.3, "centre_eV": -3.87, "lower_mark_eV": -5.2, "upper_mark_eV": -1.7}}, "states_at_the_fermi_level_per_eV_per_atom": 0.34, "mean_states_per_eV_per_atom_in_ranges_from_the_fermi_level": {"−1.5 to 0 eV": 0.69, "−0.3 to 0 eV": 0.42, "0 to 0.3 eV": 0.35, "0 to 1.5 eV": 0.49}, "shares_at_the_fermi_level_percent": {"Fe 3d": 48, "Er 5d": 27, "Si 3p": 12, "C 2p": 4, "the rest": 9}, "states_at_the_fermi_level_per_eV_per_atom_of_its_element": {"Er 5d": 0.32, "Fe 3d": 0.57, "Si 3p": 0.14, "C 2p": 0.094}}, "ground_state": {"method": "r²SCAN", "program": "our DFT code", "energy_above_hull_meV_per_atom": 0, "magnetic_order_without_4f_moments": "antiferromagnetic"}, "notes_on_the_results": {"notes": ["Part of Er 5d lies far down, among the s bands, which pull its lower mark down to −8.8 eV, and can pull its centre too, which comes out at −3.06 eV, so neither is given as a value.", "Within 1.5 eV of the Fermi level the density of states, per eV and atom and averaged over about 0.1 eV, is highest (1.00) at −1.25 eV. Within 1.5 eV of the Fermi level it is lowest (0.31) at +0.05 eV.", "The remaining notes are on the crystal's structure and ground state.", "In its magnetic order, a distortion shifts atoms by up to 0.01 Å, which is averaged out in the structure that is given."]}, "run_times": {"this_property": ["Our DFT code, r²SCAN single point with density of states (14 atoms, 245 k-points, 1,690-point k-mesh for the density of states, spin-polarised): 2.5 min on 16 vCPUs (AMD EPYC)."]}}